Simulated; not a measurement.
{"formula": "Li2NiO2", "space_group": "P-3m1", "property": "band gap and magnetic moments under pressure", "method": {"name": "r²SCAN+U (U = 2.4 eV on Ni), from cells of slightly less and more volume with the shape and atoms relaxed, at 0 K", "program": "dft", "known_error": "In our tests of r²SCAN on nine mostly stiff crystals without moments, the gap's dE/d ln V was on average 1.0 eV from the measured one and its dE/dP 7 meV per GPa, though a soft crystal's error per GPa can be many times that, and those tests say nothing of a magnet's slopes."}, "notes": ["The remaining notes are on the crystal's structure and ground state.", "In our tests on oxides of divalent Mn or Ni, the gap in r²SCAN with a U was mostly too narrow, by up to 1.8 eV.", "r²SCAN+U can choose the wrong magnetic order, or give one to a crystal that really has none."], "structure": {"cell": {"a": 3.089, "c": 5.026}, "sites": [["Li", "2d", "1/3", "2/3", 0.3582], ["Ni", "1a", 0, 0, 0], ["O", "2d", "1/3", "2/3", 0.7652]], "relaxed_in": "r²SCAN+U (U = 2.4 eV on Ni)", "starting_structure": "a calculated one from the Materials Project"}, "values": {"gap_slope_with_pressure_meV_per_GPa": 11.4, "gap_slope_with_log_volume_eV": -1.45, "least_direct_gap_slope_with_log_volume_eV": -1.32, "log_moment_slope_with_log_volume": 0.01, "hydrostatic_bulk_modulus_GPa": 127}, "ground_state": {"method": "r²SCAN+U", "program": "dft", "energy_above_hull_meV_per_atom": 0, "band_gap_eV": 3.91, "magnetic_order": "antiferromagnetic"}, "notes_on_the_results": {"notes": ["With 2% less and more volume (steps of 0.02 in ln V), and the shape and atoms relaxed, in the same magnetic order, the pressure changes by +2.68 and −2.42 GPa, which is a bulk modulus of 127 GPa. Each 1% of volume changes a by 0.27% and c by 0.47%.", "The r²SCAN+U gap changes by +28 meV when squeezed and by −30 meV when stretched, so dE/d ln V is −1.45 eV and dE/dP is 11.4 meV per GPa.", "The least direct gap changes by +26 meV when squeezed and by −27 meV when stretched, so its dE/d ln V is −1.32 eV and its dE/dP is 10.4 meV per GPa.", "The integral of the spin density's size, which is 0.41 μB per atom, changes by −0.01% when squeezed and by +0.01% when stretched, so d ln m/d ln V is 0.01."]}, "run_times": {"this_property": ["r²SCAN+U relaxation in a fixed cell, 5 runs (10 atoms, 576 k-points, spin-polarised): from 7 s to 12 s (both of those: 1 step) on 16 vCPUs (Intel Xeon), summing to 50 s.", "r²SCAN+U single point with band energies, 2 runs (10 atoms, 576 k-points, bands at 53 k-points, spin-polarised): 46 to 47 s each on 4 vCPUs (Intel Xeon).", "r²SCAN+U single point with band energies (10 atoms, 576 k-points, bands at 53 k-points, spin-polarised): 10 s on 16 vCPUs (Intel Xeon).", "Together these used 22 vCPU-minutes."]}}